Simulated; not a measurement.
{"formula": "KNaLiI3", "space_group": "P2_1/m", "property": "electric field gradients and quadrupole couplings", "method": {"name": "r²SCAN+rVV10", "program": "dft", "known_error": "In our tests on 74 crystals, 83 quadrupole couplings of various elements lay typically 10% from the measured ones, and within 25% four times in five, though small ones can be far off."}, "notes": ["The gradients are for atoms at rest. Vzz is the tensor's principal value of largest size. A coupling is the size of eQVzz/h, for the isotope's tabulated quadrupole moment Q (Stone, IAEA, INDC(NDS)-0833, 2021). A site's number counts its element's sites in the structure's order.", "Spin–orbit coupling is left out, which can move the gradients at and beside I. In our tests it moved some heavy elements' by next to nothing, and Bi's in Bi₂Se₃ by over half.", "The remaining notes are on the crystal's structure and ground state.", "The gap of a halide in r²SCAN+rVV10 is typically 25 to 35% too narrow, by our tests.", "With spin–orbit coupling a gap in r²SCAN+rVV10 is usually too narrow, so it needn't be nearer the real one than the gap without."], "structure": {"cell": {"a": 9.418, "b": 4.602, "c": 10.336, "beta": 104.65}, "sites": [["K", "2e", 0.1959, 0.25, 0.2284], ["Na", "2e", 0.6578, 0.25, 0.1324], ["Li", "2e", 0.0958, 0.25, 0.6067], ["I", "2e", 0.1016, 0.25, 0.8669], ["I", "2e", 0.5497, 0.25, 0.8197], ["I", "2e", 0.7947, 0.25, 0.4798]], "relaxed_in": "r²SCAN+rVV10", "starting_structure": "a calculated one from the Alexandria database"}, "values": {"sites": {"K": {"Vzz_1e21_V_per_m2": 0.9, "asymmetry": 0.13, "isotope": "39K", "quadrupole_coupling_size_MHz": 1.31, "highest_NQR_line_MHz": 0.659}, "Na": {"Vzz_1e21_V_per_m2": 0.25, "asymmetry": 0.27, "isotope": "23Na", "quadrupole_coupling_size_MHz": 0.617, "highest_NQR_line_MHz": 0.312}, "Li": {"Vzz_1e21_V_per_m2": -0.036, "asymmetry": 0.63, "isotope": "7Li", "quadrupole_coupling_size_MHz": 0.035, "highest_NQR_line_MHz": 0.018}, "I1": {"Vzz_1e21_V_per_m2": 4.02, "asymmetry": 0.33, "Vzz_axis": "along c (towards a neighbouring Li)", "isotope": "127I", "quadrupole_coupling_size_MHz": 66.9, "highest_NQR_line_MHz": 19.6}, "I2": {"Vzz_1e21_V_per_m2": -3.07, "asymmetry": 0.58, "Vzz_axis": "at 17° to its shortest bond (to Na)", "isotope": "127I", "quadrupole_coupling_size_MHz": 51.0, "highest_NQR_line_MHz": 14.5}, "I3": {"Vzz_1e21_V_per_m2": 5.49, "asymmetry": 0.35, "Vzz_axis": "along b", "isotope": "127I", "quadrupole_coupling_size_MHz": 91.3, "highest_NQR_line_MHz": 26.8}}}, "ground_state": {"method": "r²SCAN+rVV10", "program": "dft", "energy_above_hull_meV_per_atom": 25, "magnetic_order": "none"}, "notes_on_the_results": {"notes": ["By Löwdin's projections, I1's p orbital along the axis of Vzz holds 1.89 electrons, and the two across it 1.91 each on average; I2's p orbital along the axis of Vzz holds 1.93 electrons, and the two across it 1.90 each on average; I3's p orbital along the axis of Vzz holds 1.87 electrons, and the two across it 1.90 each on average. These counts move charge from anions to cations, so they compare only between sites with like neighbours, and to about 0.03 electron. In our tests an imbalance of under 0.2 electron followed the gradient poorly."]}, "run_times": {"this_property": ["r²SCAN+rVV10 single point with electric field gradients (12 atoms, 80 k-points): 5 s on 16 vCPUs (AMD EPYC).", "r²SCAN+rVV10 single point (12 atoms, 80 k-points): 8 s on 16 vCPUs (AMD EPYC).", "Together these used 3.5 vCPU-minutes."]}}